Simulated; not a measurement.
{"formula": "KAcPo2", "space_group": "R-3m", "property": "effective masses", "method": {"name": "r²SCAN+rVV10 without spin–orbit coupling or phonons, as the bare bands' conductivity masses, averaged over each edge's carriers at 300 K", "program": "The DFT code and BoltzTraP2 26.3.1", "known_error": "Without spin–orbit coupling, masses in compounds of Tl, Pb, Bi, Po or At can be far off, and in our tests on two lead chalcogenides were about four times the measured ones or more."}, "notes": ["A carrier's mass is the harmonic mean over directions.", "The distance to the next band is the least at one k-point, among the states within 0.1 eV of the edge.", "Spin–orbit coupling on its heavy atoms can change the masses markedly.", "Spin–orbit coupling splits a degenerate valence top, and can make the holes' density-of-states mass lighter.", "Coordinates of k are in the reciprocal axes of the conventional cell.", "The remaining notes are on the crystal's structure and ground state.", "Nearly all the compounds of Po from which the hull is built are copies of like elements' compounds, so a missing competing phase is likelier than usual.", "Without spin–orbit coupling, the gap in r²SCAN+rVV10 of a compound of Pb, Bi or Po can be far wider than the real one, as it is in PbTe and Bi₂Te₃.", "With spin–orbit coupling a gap in r²SCAN+rVV10 is usually too narrow, so it needn't be nearer the real one than the gap without."], "values": {"electron_mass_mₑ": 0.47, "electron_masses_by_direction_mₑ": {"in the ab plane": 0.42, "along c": 0.61}, "electron_density_of_states_mass_mₑ": 1.2, "effective_density_of_conduction_states_at_300_K_per_cm3": 3.4e+19, "conduction_bottom_at": "zone-boundary point k = (0, 0.5, 1)", "distance_to_the_next_conduction_band_eV": 1.63, "hole_mass_mₑ": 0.79, "hole_masses_by_direction_mₑ": {"in the ab plane": 0.62, "along c": 1.7}, "hole_density_of_states_mass_mₑ": 1.3, "effective_density_of_valence_states_at_300_K_per_cm3": 3.7e+19, "valence_top_at": "Γ", "distance_to_the_next_valence_band_eV": 0.0}, "structure": {"cell": {"a": 4.904, "c": 24.85}, "sites": [["K", "3a", 0, 0, 0], ["Ac", "3b", 0, 0, 0.5], ["Po", "6c", 0, 0, 0.2436]], "relaxed_in": "r²SCAN+rVV10", "starting_structure": "a guess, made by putting other elements into another crystal's structure, with its cell estimated from like compounds, by learned potentials and a fit to DFT's volumes"}, "ground_state": {"method": "r²SCAN+rVV10", "program": "dft", "energy_above_hull_meV_per_atom": 0, "magnetic_order": "none"}, "notes_on_the_results": {"notes": ["Two bands meet at the valence top, to within 5 meV."]}, "run_times": {"this_property": ["r²SCAN+rVV10 single point with band energies (4 atoms, 64 k-points, bands at 42 k-points): 23 s on 4 vCPUs (Intel Xeon).", "r²SCAN+rVV10 single point with band energies, 5 runs (4 atoms, 64 k-points): from 6 s (bands at 231 k-points) to 19 s (bands at 320 k-points) on 16 vCPUs, summing to 54 s.", "BoltzTraP2, band interpolation and Boltzmann transport (4 atoms, 4 bands, 738 irreducible k-points): 25 s on 4 vCPUs (Intel Xeon).", "Together these used 18 vCPU-minutes."]}}